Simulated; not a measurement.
{"series": "Loss of Et from MoEtₙ as a radical, in the gas", "what_changes": "the number of ligands, n", "about": "These values are gathered from the members' own records, and the series may have further members that aren't given here. A pair of members is compared in the methods that have both. The methods disagree on it if two put it in opposite orders, each by more than any stated margin, and it's otherwise too close to tell if one is within that margin. Signs are counted likewise. A percentage is null where the mean size is within the margin. Agreement between methods doesn't show that they're right.", "quantities": [{"quantity": "the reaction's enthalpy at 298 K, in kJ/mol", "methods_and_checks": ["Single points, in Gaussian bases, on PBE0-D3(BJ) structures, with shared vibrational and spin–orbit terms. CCSD(T) is in a triple-zeta basis, with MP2's correction to quadruple zeta. A member may never have been made. The check that follows covers only the members that are marked as within it. On 30 measured transition metals' bond enthalpies (nearly all to F, Cl or methyl, and none of them to Zr or Hf), ωB97M-V is off by a mean of 18 kJ/mol (4.8%), and passes the marks that were set beforehand."], "members": [{"member": "MoEt6", "note": "It's within the check. ", "ωB97M-V": 79.2, "PBE0-D3(BJ)": 65.1, "r²SCAN-D4": 71.7, "ωB97M(2)": 103.1}, {"member": "MoEt5", "note": "It's within the check. ", "ωB97M-V": 115.6, "PBE0-D3(BJ)": 106.6, "r²SCAN-D4": 102.6, "ωB97M(2)": 138.7}, {"member": "MoEt4", "note": "It's within the check.", "ωB97M-V": 244.4, "PBE0-D3(BJ)": 238.7, "r²SCAN-D4": 233.8, "ωB97M(2)": 250.2, "CCSD(T)": 248.6}], "agreement": {"margin": 4.0, "all methods": {"on_each_member's_sign": {"agree": 3, "disagree": 0}, "on_each_pair's_order": {"agree": 3, "disagree": 0}}, "PBE0-D3(BJ) against ωB97M-V": {"on_each_member's_sign": {"agree": 3, "disagree": 0}, "on_each_pair's_order": {"agree": 3, "disagree": 0}, "mean_difference": -9.6, "mean_absolute_difference_as_percent_of_the_mean_size": 6.6, "mean_absolute_difference_in_changes_between_members_as_percent_of_their_mean_size": 5.1}, "r²SCAN-D4 against ωB97M-V": {"on_each_member's_sign": {"agree": 3, "disagree": 0}, "on_each_pair's_order": {"agree": 3, "disagree": 0}, "mean_difference": -10.4, "mean_absolute_difference_as_percent_of_the_mean_size": 7.1, "mean_absolute_difference_in_changes_between_members_as_percent_of_their_mean_size": 3.3}, "ωB97M(2) against ωB97M-V": {"on_each_member's_sign": {"agree": 3, "disagree": 0}, "on_each_pair's_order": {"agree": 3, "disagree": 0}, "mean_difference": 17.6, "mean_absolute_difference_as_percent_of_the_mean_size": 12.0, "mean_absolute_difference_in_changes_between_members_as_percent_of_their_mean_size": 11.0}}}, {"quantity": "the length of the bond that breaks, in Å", "methods_and_checks": ["Relaxed in PBE0-D3(BJ), in the DFT code. On 33 measured gas-phase bond lengths, PBE0-D3(BJ) is off by a mean of 0.009 Å (0.5%), and passes the marks that were set beforehand."], "members": [{"member": "MoEt6", "PBE0-D3(BJ)": 2.197}, {"member": "MoEt5", "PBE0-D3(BJ)": 2.154}, {"member": "MoEt4", "PBE0-D3(BJ)": 2.097}]}]}